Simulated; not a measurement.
{"formula": "Ag2In2GeSe6", "space_group": "Cc", "property": "the band gap in LAK, TASK, mTASK or HLE17, semilocal stand-ins for a hybrid", "method": {"name": "a meta-GGA made for gaps, starting from the crystal as relaxed in r²SCAN+rVV10", "program": "VASP 6.6.1", "settings": {"functional": "TASK"}, "run_in": "TASK", "in_general": "Each meta-GGA is self-consistent on the ground state's structure and magnetic order, without spin–orbit coupling. Against measured gaps, our mean signed errors for s–p semiconductors and for insulators over 4.5 eV were: TASK +0.1 and −0.5 eV, mTASK +0.4 and +0.5, LAK −0.2 and −2.4, HLE17 −0.3 and −1.7, and r²SCAN −0.6 and −2.5. All were low for oxides with empty d shells, and TASK averaged −0.7 in oxides and fluorides. VASP gives the levels, and our own scripts find the band edges. Any check in GPAW calls Libxc through a wrapper of our own for LAK and HLE17, and makes some of its PAW files afresh."}, "values": {"band_gap_in_TASK_in_eV": 1.43, "excess_of_the_least_direct_gap_over_the_band_gap_in_TASK_in_eV": 0}, "structure": {"cell": {"a": 12.758, "b": 7.512, "c": 12.707, "beta": 109.69}, "sites": [["Ag", "4a", 0, 0.0906, 0], ["Ag", "4a", 0.2044, 0.2883, 0.6659], ["In", "4a", 0.0231, 0.4051, 0.3102], ["In", "4a", 0.3406, 0.0632, 0.0084], ["Ge", "4a", 0.2747, 0.2364, 0.2502], ["Se", "4a", 0.0135, 0.2612, 0.4942], ["Se", "4a", 0.1953, 0.0082, 0.8072], ["Se", "4a", 0.1967, 0.2666, 0.0567], ["Se", "4a", 0.2305, 0.4863, 0.3374], ["Se", "4a", 0.3941, 0.2347, 0.6217], ["Se", "4a", 0.4674, 0.2455, 0.2949]], "relaxed_in": "r²SCAN+rVV10", "starting_structure": "a measured one from the Crystallography Open Database"}, "notes_on_the_results": {"notes": ["Band gap in TASK, by VASP, on the structure that r²SCAN+rVV10 gave: 1.43 eV, direct, at Γ.", "Band gap in r²SCAN+rVV10 itself, by our DFT code in the ground state: 0.77 eV, direct, at Γ."]}, "run_times": {"this_calculation": ["VASP, TASK ground state and band-edge search (22 atoms, 32 k-points): 42 min on 16 vCPUs (Intel Xeon)."]}}